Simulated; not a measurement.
{"formula": "Ba2Mg2P3", "space_group": "C2/m", "property": "refractive index and optical absorption", "method": {"name": "r²SCAN+rVV10 by independent particles, moved to HSE06's gap, without excitons, local fields, phonons or spin–orbit coupling", "program": "dft", "known_error": "In our tests on 54 crystals with direct gaps over 1.2 eV, it missed the refractive index measured below the gap by 3% on average, while Abbe numbers were about a quarter too high, and absorption near the edge was often only half the measured."}, "notes": ["Local fields, which are strong in a molecule or a molecular ion, would lower the index most along its bonds, and can halve the birefringence.", "Coordinates of k are in the reciprocal axes of the conventional cell."], "caution": "Some of these results are doubtful; see the notes after them.", "structure": {"cell": {"a": 16.859, "b": 4.404, "c": 12.361, "beta": 126.41}, "sites": [["Ba", "4i", 0.1146, 0, 0.4621], ["Ba", "4i", 0.2272, 0, 0.8285], ["Mg", "4i", 0.0859, 0, 0.1501], ["Mg", "4i", 0.4644, 0, 0.1821], ["P", "4i", 0.1073, 0, 0.9564], ["P", "4i", 0.3529, 0, 0.7095], ["P", "4i", 0.4385, 0, 0.3881]], "relaxed_in": "r²SCAN+rVV10", "starting_structure": "a calculated one from the Alexandria database"}, "values": {"refractive_index_at_long_wavelengths": 2.83, "electronic_permittivity": 8.01, "refractive_index_at_589_nm": 3.38, "refractive_index_at_589_nm_by_polarisation": {"along b": 3.18, "at 17° from c": 3.27, "at 53° from a": 3.66}, "birefringence_at_long_wavelengths": 0.092, "birefringence_at_589_nm": 0.475, "abbe_number": null, "onset_of_direct_absorption_at_1_per_μm_eV": 1.07, "onset_above_band_gap_eV": 0.14, "onset_of_direct_absorption_at_10_per_μm_eV": 2.23, "direct_absorption_at_589_nm_per_μm": 5.4, "efficiency_of_an_ideal_solar_cell_0.5_μm_thick_by_direct_absorption_percent": 22.9}, "ground_state": {"method": "r²SCAN+rVV10", "program": "dft", "energy_above_hull_meV_per_atom": 11, "magnetic_order": "none"}, "notes_on_the_results": {"notes": ["Every transition is moved up by 0.36 eV, which makes the least direct gap 0.97 eV, as in HSE06. The band gap in HSE06 is 0.93 eV, and without phonons nothing is absorbed between the two.", "The transition across r²SCAN+rVV10's least direct gap, at a point near k = (0.8, 0, −0.07), is weak: its Kane energy 2|p|²/m is 0.04 eV, as a mean over polarisations. The first transition at that point whose mean Kane energy is 1 eV or more lies 1.80 eV higher.", "Some polarisation reaches 1 per μm at 1.01 eV, and at 1.76 eV all of them do, a spread of 0.76 eV. The first polarisation lies along b and the last at 19° from c, 90° apart. In between, the strongest absorption falls back to 1.1 per μm, at 1.58 eV.", "Up to 8 eV, the mean ε₂, smoothed, has peaks of 0.77 at 1.2 eV and 12 at 4.5 eV.", "Light of 589 nm lies above the direct gap, so the index there is the real part of a complex one, which we haven't tested and which can change fast with the wavelength. The mean index rises by 0.2191 from 656 to 486 nm, for an Abbe number of 10.9, which doesn't count, since the crystal absorbs at or near those wavelengths.", "Sunlight (AM1.5G) offers 51.8 mA/cm² above the band gap of 0.93 eV, of which a film 500 nm thick on a mirror, with no reflection at its front, absorbs 39.1. With only the radiative loss of a perfect absorber with that gap, a film's efficiency would be 22.9%.", "The onsets share the error of HSE06's gap. In our tests on 27 semiconductors to which it gave under 1 eV, HSE06 missed the measured gap by 0.2 eV on average.", "The remaining notes are on the crystal's structure and ground state.", "At its size, the gap in r²SCAN+rVV10 is typically 20 to 40% too narrow, by our tests, and can be under half the real one."]}, "run_times": {"this_property": ["HSE06 single point with band energies (14 atoms, 48 k-points, bands at 6 k-points): 55 s on 16 vCPUs (AMD EPYC).", "r²SCAN+rVV10 single point with independent-particle optics, 2 runs (14 atoms, 108 k-points): 21 s (1 k-point for the optics, 42 empty bands) and 2.8 min (87 empty bands) on 16 vCPUs (AMD EPYC).", "Together these used 66 vCPU-minutes."]}}